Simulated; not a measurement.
{"formula": "V4O5F7", "space_group": "P1", "property": "refractive index and optical absorption", "method": {"name": "r²SCAN+U by independent particles, moved to HSE06's gap, without excitons, local fields, phonons or spin–orbit coupling", "program": "dft", "known_error": "We have no test on magnets, and in our tests on 54 other crystals with direct gaps over 1.2 eV, it missed the refractive index measured below the gap by 3% on average."}, "notes": ["The onsets share the error of HSE06's gap. In our tests on seven magnetic oxides of Ti or V, HSE06's gap was 0.9 to 2.2 eV wider than the measured one.", "The remaining notes are on the crystal's structure and ground state.", "In our tests on five chlorides and bromides, the gap in r²SCAN with a U was up to 1.5 eV too narrow. We have tested no fluoride, whose gap may be several eV too narrow.", "r²SCAN+U can choose the wrong magnetic order, or give one to a crystal that really has none.", "A U can give moments to a compound with one d electron that really has none, as it does the metal SrVO₃, and VO₂, whose ions really pair."], "caution": "Some of these results are doubtful; see the notes after them.", "values": {"refractive_index_at_long_wavelengths": 2.0, "electronic_permittivity": 3.98, "refractive_index_at_589_nm": 2.11, "refractive_index_at_589_nm_by_polarisation": {"at 38° from c": 1.91, "at 56° from c": 2.17, "at 17° from a": 2.23}, "birefringence_at_long_wavelengths": 0.251, "birefringence_at_589_nm": 0.313, "abbe_number": null, "onset_of_direct_absorption_at_1_per_μm_eV": 2.81, "onset_above_band_gap_eV": 0.16, "onset_of_direct_absorption_at_10_per_μm_eV": 3.34, "direct_absorption_at_589_nm_per_μm": 0, "efficiency_of_an_ideal_solar_cell_0.5_μm_thick_by_direct_absorption_percent": 6.8}, "structure": {"cell": {"a": 5.102, "b": 5.274, "c": 8.933, "alpha": 73.21, "beta": 89.77, "gamma": 61.08}, "sites": [["V", "1a", 0, 0, 0], ["V", "1a", 0.204, 0.5709, 0.7536], ["V", "1a", 0.5057, 0.0669, 0.4999], ["V", "1a", 0.7806, 0.517, 0.2591], ["O", "1a", 0.132, 0.2862, 0.3465], ["O", "1a", 0.1993, 0.8127, 0.8826], ["O", "1a", 0.621, 0.3055, 0.4121], ["O", "1a", 0.8428, 0.7996, 0.0864], ["O", "1a", 0.8479, 0.7929, 0.6689], ["F", "1a", 0.1609, 0.3019, 0.9322], ["F", "1a", 0.2918, 0.2708, 0.6457], ["F", "1a", 0.3179, 0.8217, 0.168], ["F", "1a", 0.3551, 0.7748, 0.5921], ["F", "1a", 0.6671, 0.3003, 0.8419], ["F", "1a", 0.6976, 0.7981, 0.3767], ["F", "1a", 0.7659, 0.3118, 0.1206]], "relaxed_in": "r²SCAN+U (U = 1 eV on V)", "starting_structure": "a calculated one from the Materials Project"}, "ground_state": {"method": "r²SCAN+U", "program": "dft", "energy_above_hull_meV_per_atom": 5, "magnetic_order": "antiferromagnetic"}, "notes_on_the_results": {"notes": ["Every transition is moved up by 1.50 eV, which makes the least direct gap 2.66 eV, as in HSE06. That is also its band gap, to within 0.02 eV.", "The transition across r²SCAN+U's least direct gap is forbidden or nearly so: its Kane energy 2|p|²/m is under 0.01 eV. No transition at that point up to 3.0 eV higher has a mean Kane energy of 1 eV.", "Some polarisation reaches 1 per μm at 2.70 eV, and at 3.14 eV all of them do, a spread of 0.44 eV. The first polarisation lies at 32° from a and the last at 30° from b, 79° apart.", "Up to 10 eV, the mean ε₂, smoothed by 0.1 eV, has peaks of 3.8 at 3.5 eV, 4.6 at 5.8 eV, 4.4 at 6.9 eV and 3.5 at 9.4 eV.", "The mean index rises by 0.1158 from 656 to 486 nm, for an Abbe number of 9.6, which doesn't count, since the crystal absorbs at or near those wavelengths.", "Sunlight (AM1.5G) offers 4.5 mA/cm² above the band gap of 2.65 eV, of which a film 500 nm thick on a mirror, with no reflection at its front, absorbs 3.2. With only the radiative loss of a perfect absorber with that gap, a film's efficiency would be 6.8%. That is as uncertain as the absorption near the edge.", "The shift exceeds the gap that it corrects, so the strength of the absorption near the edge is uncertain. Where that absorption is strong, the index is uncertain too, even at long wavelengths. In a magnet one shift for all transitions is crude, and those within an ion's own shell, which colour many such crystals, are missing."]}, "run_times": {"this_property": ["HSE06 single point (32 atoms, 16 k-points, spin-polarised): 62 s on 16 vCPUs (AMD EPYC).", "r²SCAN+U single point with independent-particle optics (32 atoms, 128 k-points, 260 bands, k·p interpolation between the k-points, spin-polarised): 6.1 min on 16 vCPUs (AMD EPYC).", "r²SCAN+U single point with independent-particle optics (32 atoms, 128 k-points, 1 k-point for the optics, 80 empty bands, spin-polarised): 2.6 min on 16 vCPUs (AMD EPYC).", "Together these used 2.6 vCPU-hours."]}}